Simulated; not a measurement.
{"formula": "C14H18Fe", "space_group": "P-1", "property": "refractive index and optical absorption", "method": {"name": "r²SCAN+rVV10 by independent particles, moved to HSE06's gap, without excitons, local fields, phonons or spin–orbit coupling", "program": "dft", "known_error": "We have no test on magnets, and in our tests on 54 other crystals with direct gaps over 1.2 eV, it missed the refractive index measured below the gap by 3% on average."}, "notes": ["In a magnet one shift for all transitions is crude, and those within an ion's own shell, which colour many such crystals, are missing.", "HSE06 can open a false gap in a magnetic chalcogenide, pnictide or intermetallic compound of V, Cr, Fe, Co or Ni that is really a metal, or make a real gap far too wide: in one of our tests three times the measured one.", "The onsets share the error of HSE06's gap. In our tests on 44 magnetic insulators of 3d metals, HSE06 missed the measured gap, mostly an edge of absorption, by 0.7 eV on average, and was usually too wide.", "Coordinates of k are in the reciprocal axes of the conventional cell.", "The remaining notes are on the crystal's structure and ground state.", "Without a U, the gap in r²SCAN+rVV10 of a compound with moments on an open d shell can be several times too narrow.", "r²SCAN+rVV10 can choose the wrong magnetic order, or give one to a crystal that really has none."], "caution": "The crystal's structure or ground state is in some doubt; see the notes after the results.", "structure": {"cell": {"a": 7.322, "b": 8.674, "c": 9.711, "alpha": 64.98, "beta": 76.72, "gamma": 75.72}, "sites": [["Fe", "2i", 0.0271, 0.0765, 0.369], ["C", "2i", 0.1804, 0.6882, 0.9218], ["C", "2i", 0.193, 0.5441, 0.6645], ["C", "2i", 0.1914, 0.792, 0.7533], ["C", "2i", 0.1962, 0.7258, 0.6382], ["C", "2i", 0.2068, 0.9729, 0.6784], ["C", "2i", 0.2109, 0.0898, 0.754], ["C", "2i", 0.2405, 0.8619, 0.49], ["C", "2i", 0.2473, 0.0132, 0.5147], ["C", "2i", 0.2605, 0.9075, 0.3261], ["C", "2i", 0.2719, 0.1541, 0.3664], ["C", "2i", 0.2747, 0.7872, 0.2494], ["C", "2i", 0.2941, 0.0838, 0.2516], ["C", "2i", 0.3, 0.33, 0.3387], ["C", "2i", 0.3526, 0.1749, 0.0838], ["H", "2i", 0.1061, 0.5801, 0.9561], ["H", "2i", 0.1037, 0.7656, 0.9881], ["H", "2i", 0.1362, 0.4708, 0.7829], ["H", "2i", 0.1044, 0.539, 0.5904], ["H", "2i", 0.147, 0.0403, 0.8744], ["H", "2i", 0.1315, 0.2187, 0.6985], ["H", "2i", 0.1843, 0.6894, 0.3159], ["H", "2i", 0.2203, 0.3699, 0.4313], ["H", "2i", 0.2303, 0.8565, 0.1358], ["H", "2i", 0.2518, 0.4265, 0.2315], ["H", "2i", 0.2878, 0.1357, 0.0156], ["H", "2i", 0.312, 0.3147, 0.0478], ["H", "2i", 0.3226, 0.6349, 0.9567], ["H", "2i", 0.336, 0.4756, 0.6399], ["H", "2i", 0.357, 0.1043, 0.7494], ["H", "2i", 0.4205, 0.7187, 0.2342], ["H", "2i", 0.4502, 0.3337, 0.3327], ["H", "2i", 0.5071, 0.147, 0.0532]], "relaxed_in": "r²SCAN+rVV10", "starting_structure": "a measured one from the Crystallography Open Database"}, "values": {"refractive_index_at_long_wavelengths": 1.81, "electronic_permittivity": 3.28, "refractive_index_at_589_nm": 1.86, "refractive_index_at_589_nm_by_polarisation": {"at 8° from b": 1.78, "nearly perpendicular to the ab plane": 1.89, "nearly perpendicular to the bc plane": 1.92}, "birefringence_at_long_wavelengths": 0.1, "birefringence_at_589_nm": 0.136, "abbe_number": null, "onset_of_direct_absorption_at_1_per_μm_eV": 2.87, "onset_above_band_gap_eV": 0.37, "onset_of_direct_absorption_at_10_per_μm_eV": 3.49, "direct_absorption_at_589_nm_per_μm": 0, "efficiency_of_an_ideal_solar_cell_0.5_μm_thick_by_direct_absorption_percent": 2.1}, "ground_state": {"method": "r²SCAN+rVV10", "program": "dft", "energy_above_hull_meV_per_atom": 126, "magnetic_order": "ferromagnetic", "kind_of_order_is_decided_in_this_method": false}, "notes_on_the_results": {"notes": ["Every transition is moved up by 1.39 eV, which makes the least direct gap 2.87 eV, as in HSE06. The band gap in HSE06 is 2.50 eV, and without a phonon or the flip of a spin nothing is absorbed between the two.", "The transition across r²SCAN+rVV10's least direct gap, at the zone-boundary point k = (0.5, 0, 0.5), is weak: its Kane energy 2|p|²/m is 0.03 eV, as a mean over polarisations. The first transition at that point whose mean Kane energy is 1 eV or more lies 2.12 eV higher.", "Some polarisation reaches 1 per μm at 2.87 eV, and each has done so by 3.45 eV. But they don't all reach it at once until 5.11 eV.", "Up to 10 eV, the mean ε₂, smoothed by 0.1 eV, has 7 peaks, of which the lowest in energy and the most prominent are 1.1 at 3.5 eV, 2.2 at 5.6 eV, 2.8 at 7.0 eV and 2.0 at 7.7 eV.", "The mean index rises by 0.0496 from 656 to 486 nm, for an Abbe number of 17.4, which doesn't count, since with the flip of a spin the crystal could absorb some of that light across its band gap.", "Sunlight (AM1.5G) offers 6.2 mA/cm² above the band gap of 2.50 eV, of which a film 500 nm thick on a mirror, with no reflection at its front, absorbs 1.1 by direct transitions. With only the radiative loss of a perfect absorber with that gap, a film's efficiency would be 2.1%.", "The remaining notes are on the crystal's structure and ground state.", "Its volume ends 5% smaller than in the measured structure from which it began. The calculation leaves out thermal and zero-point expansion.", "The magnetic order is undecided, since the lowest states are too close to rank with confidence."]}, "run_times": {"this_property": ["HSE06 single point with band energies (66 atoms, 18 k-points, bands at 6 k-points, spin-polarised): 60 s on 32 vCPUs (Intel Xeon).", "r²SCAN+rVV10 single point with independent-particle optics (66 atoms, 72 k-points, 36-point k-mesh for the optics, 243 bands, k·p interpolation between the k-points, spin-polarised): 1.8 min on 16 vCPUs (Intel Xeon).", "r²SCAN+rVV10 single point with independent-particle optics (66 atoms, 72 k-points, 1 k-point for the optics, 87 empty bands, spin-polarised): 1.8 min on 16 vCPUs (Intel Xeon).", "Together these used 89 vCPU-minutes."]}}